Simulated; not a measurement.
{"formula": "MgMnIn4S8", "space_group": "R3m", "property": "spontaneous polarisation and its reversal", "method": {"name": "r²SCAN, by the Berry phase along a path from a relaxed non-polar structure, at 0 K", "program": "The DFT code, with our own scripts for that structure, the path, the branch and the barrier", "known_error": "The error of these figures isn't known, since our tests against measurement counted no such run."}, "notes": ["Of two far references that were found, DFT was given only the one that a learned potential, PET-OMat, chose after relaxing each itself. No value here is the potential's.", "References were sought only in the cell of the crystal's magnetic order. An antipolar order that needs a larger cell wasn't tried, and could lie far lower, even below the crystal.", "The search can miss a real ferroelectric, as in our tests it did NaNO₂, which reverses by turning its groups.", "The remaining notes are on the crystal's structure and ground state.", "r²SCAN can choose the wrong magnetic order, or give one to a crystal that really has none."], "caution": "Some of these results are doubtful; see the notes after them.", "values": {"spontaneous_polarisation_μC_per_cm2": null, "switching_barrier_upper_bound_meV_per_atom": null, "polar_well_depth_upper_bound_meV_per_atom": null, "ideal_switching_field_upper_bound_MV_per_cm": null}, "structure": {"cell": {"a": 7.652, "c": 18.526}, "sites": [["Mg", "3a", 0, 0, 0], ["Mn", "3a", 0, 0, 0.3753], ["In", "3a", 0, 0, 0.7607], ["In", "9b", 0.1625, 0.8375, 0.2144], ["S", "3a", 0, 0, 0.1342], ["S", "3a", 0, 0, 0.6238], ["S", "9b", 0.1525, 0.8475, 0.4642], ["S", "9b", 0.1768, 0.8232, 0.9613]], "relaxed_in": "r²SCAN", "starting_structure": "a calculated one from the Alexandria database"}, "ground_state": {"method": "r²SCAN", "program": "dft", "energy_above_hull_meV_per_atom": 18, "magnetic_order": "antiferromagnetic"}, "notes_on_the_results": {"notes": ["This run failed a check, so its figures are only in these notes, as calculated, and aren't given as values. The route that was found is so long and so high that it says little of the crystal's own polarisation.", "The polarisation came out as 41.8 μC/cm², along −c. The polarisation is the change from the reference, a non-polar structure halfway to the reversed crystal, on the one branch that the Berry phase follows over 10 points of a path from there to the crystal, which are interpolated and not relaxed. It is the charge that this route carries, and one that moves other atoms, or turns whole molecules, can give another size or the opposite sign.", "Relaxed with its symmetry held, the reference has space group P-1, and came out 30.9 meV per atom above the crystal.", "With its own axes and origin, it has a = 6.925 Å, b = 7.298 Å, c = 7.498 Å, alpha = 107.24°, beta = 102.14° and gamma = 116.36°, with Mg at 1a (0, 0, 0), Mn at 1h (0.5, 0.5, 0.5), In at 2i (0.227, 0.7856, 0.4951), In at 2i (0.2737, 0.7141, 0.0056), S at 2i (0.0351, 0.278, 0.8424), S at 2i (0.0444, 0.3126, 0.3225), S at 2i (0.4568, 0.1895, 0.179) and S at 2i (0.4639, 0.2228, 0.6566).", "From the reference to the crystal, the crystal's sites move along the polarisation by Mg +0.85, Mn +0.07, In1 +1.83, In2 +0.09, S1 +0.02, S2 +0.16, S3 −0.03 and S4 −0.03 Å, measured from the mean of the S atoms. The largest shift in any direction is 1.91 Å, of Mn.", "Barrier to reversal: at most 162 meV per atom, at 44% of the way from the crystal to the reference. The points between the two are interpolated and not relaxed, so the hump may be far smaller or absent on a better path, and another route could be easier. Without the hump, the barrier would be the reference's own height.", "Ideal switching field: at most 91.0 MV/cm, from the path's steepest slope of the energy against the polarisation, with the whole crystal turning over at once. Real crystals switch at far lower fields, by moving the walls between domains, if they don't break down first.", "The path has a gap at every point that was calculated, and the reference's is 1.60 eV.", "The search found only far references, which take a large shear, or a shift of over 1.2 Å for some atom or 0.56 Å as a root mean square. A real crystal may well not switch by so long a route.", "The remaining notes are on the crystal's structure and ground state.", "Without a U, the gap in r²SCAN of a compound with moments on an open d shell can be several times too narrow."]}, "run_times": {"this_property": ["The learned potential PET-OMat, screening of polarisation-switching paths (28 atoms, 2 paths): 27 s on 4 vCPUs (AMD EPYC).", "r²SCAN relaxation, 2 runs (28 atoms, 36 k-points, spin-polarised): 26 s (2 steps) and 36 s (11 steps) on 16 vCPUs (AMD EPYC).", "r²SCAN single point (28 atoms, 72 k-points, spin-polarised): 24 s on 16 vCPUs (AMD EPYC).", "r²SCAN single point with band energies, 4 runs (28 atoms, 72 k-points, spin-polarised): from 38 s (bands at 30 k-points) to 65 s (bands at 96 k-points) on 16 vCPUs (AMD EPYC), summing to 3.1 min.", "r²SCAN single point with Berry-phase polarisation, 10 runs (28 atoms, 48 k-points, spin-polarised): 20 to 35 s each on 16 vCPUs, summing to 4.7 min.", "Together these used 2.5 vCPU-hours."]}}